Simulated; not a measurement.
{"material": "amorphous SiO₂/largely crystalline HfO₂ with an oxide layer of Ge", "family": "dipole layers between amorphous silica and largely crystalline hafnia", "design": {"dopant": "Ge", "codopant": null, "share": 50}, "added_cations_1e14_per_cm2": {"Ge": 7.26}, "method": "Learned potentials made this structure. NEP89 quenched the two films, and PET-MAD relaxed them, and then, with every mass set to 25 u, melted the middle of the stack at 5000 K, held it at 3200 K for 4.5 ps, cooled it to 1400 K in 9 ps and then to 100 K, and relaxed it. r²SCAN at 500 eV (PAW, Γ point, dipole correction) then relaxed it for up to 12 steps, towards 0.12 eV/Å. Atoms tagged 0 stayed where the potentials put them, and those tagged 2 moved as one body. The undoped stacks' and crystalline oxides' values were calculated beforehand in the DFT code, with the same PAW files. A threshold shift is the vacuum step of a blank, which is the same stack with a layer of HfO₂, less this stack's.", "check_against_measurements": "This method missed its check: for six elements, differences between mean shifts were 0.32 V off, where 0.25 was allowed and predicting no change gives 0.44. That supports a large change's direction, and not its size. The other quantities are unchecked. No measured shift was compared for Ge.", "limits": "There is no silicon channel, gate metal or fixed charge, and the layer was put at the interface by hand. The potentials have no explicit long-range electrostatics. PET-MAD's energies favour large dipoles more than r²SCAN's do, so it probably exaggerates differences between layers. The slab's free faces can set its gap. The melt's height is fixed by an assumed volume for each oxide, which the added thickness mostly repeats.", "note": "This is one small glass. Its step scatters from glass to glass by 0.6 to 1.2 V, depending on the layer, so only the mean of many is a prediction. A state's shares are as the DFT code divides it among the atoms, and another division would give other shares.", "zero_of_the_shifts": "The blank only adds HfO₂ to HfO₂, which should shift nothing, yet its vacuum step lies 0.26 ± 0.05 V from that of the stack with no layer, for an unknown cause. So the zero of these shifts is unsure by about that much, and those from the blank were mostly more negative than the measured ones.", "threshold_shift_of_all_cells_V": {"mean": 0.011, "standard_error": 0.078, "cells": 122, "mean_from_the_stack_with_no_layer": 0.277}, "r2SCAN": {"vacuum_step_hafnia_less_silica_eV": -1.032, "slab_gap_eV": 3.117, "highest_filled_state_shares": {"O": 0.95, "Si": 0.0, "Hf": 0.05, "Ge": 0.0}, "lowest_empty_state_shares": {"O": 0.54, "Si": 0.03, "Hf": 0.04, "Ge": 0.39}, "threshold_shift_V": -0.829, "largest_force_left_eV_per_angstrom": 0.082, "dopants": {"Ge": {"effective_coordination_number": 3.96, "oxygen_bond_angstrom": 1.759, "share_of_its_oxygens_on_Si": 0.32, "share_of_its_oxygens_on_Hf": 0.44}}, "Si_O_Si_bridges": 43, "oxygens_on_one_Si": 10, "O_O_bonds": 0}, "structure_from_the_learned_potentials": {"cell_angstrom": [10.5, 10.5, 29.0], "elements": "O O O O Si O Si O O O O O Si O O Si Si Si O Si Si O O O Si O Si O O Si O O O Si O O O O O Si Si O O Si O O O O O Si Si O O O O O O Si Si O Si O O O Si Si O O Si O O Si O Hf Hf O O O O O O O O O O O O Hf O O Hf Hf O O O Hf Hf O O Hf O Hf Hf O Hf Hf Hf Hf O O Hf O Hf O O O O O O O O O O Hf O O O O Hf Hf Hf Hf O O O O Hf O Hf O O Hf O O O O O O O O O Ge Ge Ge O Ge O O Ge O O O O Ge Ge Ge O O", "tags": "010011110010000101000110111100010010000011101100100010111111000110101101212112222211122112221222111211121121112222121111211121222112122222212111111111111111111111111111", "positions_angstrom": [[7.958, 3.794, 7.579], [5.991, 8.529, 10.061], [5.118, 6.359, 5.279], [9.864, 5.05, 6.028], [2.957, 9.628, 9.517], [0.416, 2.984, 9.325], [3.202, 3.74, 11.362], [7.018, 2.461, 11.955], [9.252, 0.925, 7.731], [0.346, 1.408, 5.598], [4.768, 3.758, 11.607], [6.62, 9.999, 7.593], [1.799, 3.466, 8.542], [5.679, 4.941, 7.368], [5.818, 0.955, 5.42], [0.57, 8.116, 12.155], [1.825, 1.175, 6.275], [4.898, 8.422, 11.293], [1.164, 7.209, 6.486], [4.845, 2.131, 5.971], [5.746, 4.946, 5.735], [6.371, 3.502, 9.617], [9.024, 3.849, 10.692], [1.703, 10.051, 6.281], [0.943, 0.354, 11.015], [4.644, 6.952, 11.939], [8.484, 5.279, 11.206], [6.941, 5.074, 11.636], [5.318, 7.782, 7.609], [0.31, 5.913, 7.06], [3.46, 8.271, 5.934], [2.723, 2.532, 12.336], [8.858, 8.914, 8.76], [5.643, 9.071, 8.542], [0.921, 9.698, 12.136], [2.117, 8.838, 8.36], [7.311, 4.863, 5.271], [4.976, 3.59, 5.219], [1.847, 2.175, 7.563], [2.095, 8.552, 6.761], [9.484, 7.492, 9.414], [9.791, 8.0, 13.191], [8.695, 1.278, 10.011], [9.296, 1.217, 6.101], [9.35, 5.556, 12.521], [2.886, 3.656, 9.743], [4.357, 10.012, 8.86], [9.771, 6.56, 8.086], [8.421, 6.534, 10.184], [6.4, 3.652, 8.052], [5.002, 7.804, 6.009], [8.697, 2.614, 5.525], [0.152, 7.683, 10.597], [8.28, 0.032, 5.552], [0.179, 10.288, 9.704], [8.143, 2.943, 14.604], [2.702, 5.142, 12.001], [9.24, 0.032, 9.052], [9.799, 2.48, 10.362], [1.928, 7.376, 12.782], [6.719, 10.214, 5.956], [3.318, 1.574, 5.697], [5.481, 2.404, 7.481], [0.213, 1.713, 11.522], [2.031, 10.185, 15.478], [8.514, 4.124, 6.083], [2.409, 0.451, 10.293], [6.064, 8.851, 5.331], [6.289, 3.668, 11.201], [5.265, 9.44, 12.486], [1.253, 4.799, 7.793], [3.292, 6.466, 12.706], [6.232, 2.401, 21.957], [8.921, 9.467, 19.554], [7.697, 2.398, 23.35], [3.95, 5.123, 17.504], [1.775, 6.076, 15.91], [0.979, 5.901, 21.96], [0.979, 9.405, 21.957], [0.982, 2.404, 21.967], [8.955, 9.414, 21.759], [3.743, 7.655, 23.716], [10.246, 0.484, 20.149], [7.506, 2.443, 17.678], [6.074, 9.292, 15.308], [6.549, 4.146, 23.779], [3.706, 9.415, 21.761], [0.966, 0.878, 18.538], [7.538, 4.401, 19.739], [3.741, 4.153, 23.727], [5.119, 7.649, 22.251], [7.702, 5.898, 23.349], [5.444, 6.965, 16.334], [1.304, 7.654, 23.769], [8.957, 2.402, 21.768], [5.113, 0.651, 22.249], [9.011, 2.575, 16.366], [5.298, 9.607, 17.997], [9.458, 0.785, 15.913], [10.363, 0.654, 22.252], [1.994, 2.739, 18.786], [6.849, 8.476, 16.957], [3.96, 9.295, 19.454], [6.554, 7.649, 23.775], [3.794, 5.89, 19.504], [6.365, 0.887, 18.351], [7.702, 9.402, 23.346], [3.698, 2.313, 19.652], [1.932, 5.549, 19.397], [3.188, 7.774, 18.245], [2.451, 5.901, 23.346], [6.229, 9.4, 21.961], [2.45, 2.402, 23.354], [8.989, 4.153, 23.723], [4.577, 4.096, 20.078], [1.298, 0.651, 23.778], [9.98, 2.388, 18.304], [5.018, 0.733, 20.008], [2.589, 0.323, 19.565], [7.633, 0.858, 19.884], [8.988, 0.65, 23.724], [9.67, 5.621, 18.094], [10.129, 4.085, 20.202], [8.612, 6.135, 19.615], [6.546, 0.651, 23.775], [7.787, 10.095, 17.743], [3.74, 0.654, 23.723], [1.301, 4.155, 23.781], [10.366, 7.654, 22.247], [8.534, 2.73, 19.732], [3.323, 7.215, 16.34], [10.365, 4.15, 22.255], [9.877, 7.745, 20.156], [8.956, 5.904, 21.763], [8.994, 7.655, 23.716], [3.709, 5.899, 21.763], [2.45, 9.406, 23.344], [3.706, 2.406, 21.769], [5.114, 4.147, 22.254], [7.608, 7.723, 18.822], [6.23, 5.897, 21.964], [0.646, 4.365, 18.512], [4.815, 7.59, 20.168], [3.275, 3.237, 15.411], [10.308, 9.651, 17.977], [1.075, 3.779, 13.972], [2.209, 0.829, 14.313], [1.945, 0.493, 16.863], [8.619, 8.32, 15.962], [5.793, 4.321, 15.517], [7.15, 6.627, 14.094], [6.095, 10.157, 13.849], [2.369, 2.548, 14.06], [7.229, 1.902, 13.576], [0.668, 9.306, 15.272], [0.673, 4.919, 15.244], [5.611, 1.365, 14.171], [4.029, 6.261, 14.248], [9.764, 9.587, 16.256], [4.764, 2.379, 17.778], [9.641, 5.755, 15.163], [0.27, 3.742, 16.483], [7.739, 0.2, 13.399], [8.928, 6.615, 13.846], [5.747, 5.966, 14.894], [4.477, 3.704, 16.589], [3.388, 8.617, 10.701], [3.145, 8.991, 15.516]]}, "structure_after_r2SCAN": {"cell_angstrom": [10.5, 10.5, 29.0], "elements": "O O O O Si O Si O O O O O Si O O Si Si Si O Si Si O O O Si O Si O O Si O O O Si O O O O O Si Si O O Si O O O O O Si Si O O O O O O Si Si O Si O O O Si Si O O Si O O Si O Hf Hf O O O O O O O O O O O O Hf O O Hf Hf O O O Hf Hf O O Hf O Hf Hf O Hf Hf Hf Hf O O Hf O Hf O O O O O O O O O O Hf O O O O Hf Hf Hf Hf O O O O Hf O Hf O O Hf O O O O O O O O O Ge Ge Ge O Ge O O Ge O O O O Ge Ge Ge O O", "tags": "010011110010000101000110111100010010000011101100100010111111000110101101212112222211122112221222111211121121112222121111211121222112122222212111111111111111111111111111", "positions_angstrom": [[7.958, 3.794, 7.579], [5.964, 8.49, 10.05], [5.118, 6.359, 5.279], [9.864, 5.05, 6.028], [2.951, 9.626, 9.511], [0.435, 2.983, 9.354], [3.165, 3.709, 11.318], [6.961, 2.401, 11.852], [9.252, 0.925, 7.731], [0.346, 1.408, 5.598], [4.719, 3.754, 11.647], [6.62, 9.999, 7.593], [1.799, 3.466, 8.542], [5.679, 4.941, 7.368], [5.818, 0.955, 5.42], [0.455, 8.086, 12.136], [1.825, 1.175, 6.275], [4.835, 8.351, 11.247], [1.164, 7.209, 6.486], [4.845, 2.131, 5.971], [5.746, 4.946, 5.735], [6.309, 3.513, 9.605], [9.0, 3.836, 10.661], [1.703, 10.051, 6.281], [0.923, 0.33, 11.014], [4.552, 6.882, 11.879], [8.43, 5.257, 11.167], [6.892, 5.043, 11.608], [5.318, 7.782, 7.609], [0.31, 5.913, 7.06], [3.46, 8.271, 5.934], [2.647, 2.505, 12.261], [8.858, 8.914, 8.76], [5.643, 9.071, 8.542], [0.849, 9.657, 12.112], [2.117, 8.838, 8.36], [7.311, 4.863, 5.271], [4.976, 3.59, 5.219], [1.847, 2.175, 7.563], [2.095, 8.552, 6.761], [9.436, 7.474, 9.401], [9.641, 7.989, 13.126], [8.686, 1.263, 10.001], [9.296, 1.217, 6.101], [9.256, 5.566, 12.496], [2.93, 3.628, 9.691], [4.357, 10.012, 8.86], [9.771, 6.56, 8.086], [8.353, 6.509, 10.136], [6.4, 3.652, 8.052], [5.002, 7.804, 6.009], [8.697, 2.614, 5.525], [0.085, 7.654, 10.577], [8.28, 0.032, 5.552], [0.189, 10.291, 9.674], [7.984, 2.948, 14.47], [2.592, 5.112, 11.883], [9.241, 0.026, 9.046], [9.789, 2.467, 10.36], [1.806, 7.325, 12.731], [6.719, 10.214, 5.956], [3.318, 1.574, 5.697], [5.481, 2.404, 7.481], [0.178, 1.681, 11.522], [1.777, 10.152, 15.346], [8.514, 4.124, 6.083], [2.402, 0.427, 10.318], [6.064, 8.851, 5.331], [6.224, 3.648, 11.184], [5.146, 9.386, 12.429], [1.253, 4.799, 7.793], [3.166, 6.424, 12.614], [5.849, 2.348, 21.809], [8.609, 9.401, 19.41], [7.314, 2.346, 23.202], [3.686, 5.094, 17.369], [1.548, 6.022, 15.738], [0.596, 5.849, 21.812], [0.597, 9.353, 21.809], [0.599, 2.352, 21.819], [8.572, 9.362, 21.611], [3.36, 7.602, 23.568], [9.896, 0.43, 19.993], [7.221, 2.365, 17.538], [5.805, 9.307, 15.244], [6.166, 4.094, 23.631], [3.324, 9.363, 21.612], [0.657, 0.827, 18.401], [7.191, 4.326, 19.593], [3.359, 4.1, 23.578], [4.736, 7.597, 22.102], [7.319, 5.845, 23.2], [5.208, 6.92, 16.22], [0.922, 7.601, 23.621], [8.575, 2.349, 21.62], [4.73, 0.599, 22.101], [8.755, 2.544, 16.261], [5.022, 9.527, 17.882], [9.172, 0.747, 15.82], [9.98, 0.602, 22.104], [1.672, 2.688, 18.669], [6.589, 8.413, 16.844], [3.636, 9.242, 19.299], [6.172, 7.596, 23.627], [3.455, 5.849, 19.363], [6.055, 0.816, 18.217], [7.319, 9.35, 23.198], [3.381, 2.263, 19.509], [1.591, 5.539, 19.219], [2.88, 7.734, 18.078], [2.069, 5.849, 23.198], [5.846, 9.348, 21.812], [2.067, 2.35, 23.206], [8.606, 4.1, 23.575], [4.217, 4.053, 19.937], [0.915, 0.598, 23.63], [9.682, 2.347, 18.179], [4.677, 0.674, 19.856], [2.257, 0.262, 19.426], [7.28, 0.804, 19.761], [8.606, 0.598, 23.576], [9.308, 5.498, 17.911], [9.779, 4.063, 20.05], [8.292, 6.04, 19.46], [6.163, 0.599, 23.627], [7.507, 10.032, 17.633], [3.357, 0.602, 23.574], [0.918, 4.102, 23.633], [9.984, 7.601, 22.099], [8.2, 2.669, 19.58], [3.074, 7.174, 16.188], [9.983, 4.098, 22.107], [9.534, 7.675, 20.002], [8.573, 5.851, 21.615], [8.611, 7.602, 23.568], [3.326, 5.846, 21.615], [2.068, 9.353, 23.196], [3.324, 2.354, 21.62], [4.731, 4.095, 22.106], [7.287, 7.626, 18.671], [5.848, 5.844, 21.816], [0.334, 4.313, 18.371], [4.469, 7.545, 20.024], [3.054, 3.198, 15.299], [10.024, 9.572, 17.839], [0.875, 3.735, 13.815], [1.972, 0.8, 14.187], [1.663, 0.453, 16.734], [8.358, 8.276, 15.807], [5.598, 4.275, 15.441], [6.956, 6.6, 14.006], [5.93, 10.142, 13.781], [2.163, 2.514, 13.949], [7.115, 1.848, 13.476], [0.41, 9.286, 15.133], [0.447, 4.847, 15.103], [5.474, 1.361, 14.045], [3.856, 6.19, 14.152], [9.504, 9.545, 16.116], [4.48, 2.336, 17.65], [9.417, 5.695, 15.094], [0.066, 3.657, 16.34], [7.595, 0.135, 13.349], [8.748, 6.628, 13.806], [5.561, 5.912, 14.801], [4.244, 3.677, 16.478], [3.338, 8.558, 10.647], [2.887, 8.956, 15.374]]}, "run_times": ["melt and quench of 2 cells with the learned potential PET-MAD, 64 runs (168 atoms): 2,081 to 5,471 s each on 4 vCPUs (AMD EPYC, Intel Xeon).", "r²SCAN relaxation, 127 runs (168 atoms): 105 to 749 s each on 16 vCPUs (AMD EPYC, Intel Xeon).", "HSE06 single point, 4 runs (168 atoms): 431 to 1,491 s each on 16 vCPUs (AMD EPYC, Intel Xeon)."]}